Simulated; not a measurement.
{"formula": "Fe2WSi", "space_group": "P4/mmm", "property": "electric field gradients and quadrupole couplings", "method": {"name": "r²SCAN", "program": "dft", "known_error": "In our tests on 74 crystals, none a known magnet or with a U, 83 quadrupole couplings lay typically 10% from the measured ones, but small ones can be far off, and in four salts with nearly degenerate d orbitals Fe's Mössbauer splittings were mostly 1.6 to 3 times too large."}, "notes": ["The gradients are for atoms at rest. Vzz is the tensor's principal value of largest size.", "Spin–orbit coupling is left out, which can move the gradients at and beside W. In our tests it moved some heavy elements' by next to nothing, and Bi's in Bi₂Se₃ by over half.", "We haven't compared a gradient at W with measurement, so the known error doesn't cover it.", "The gradients are those of the magnetic state, whose order, uneven filling of the orbitals or slight distortion can give a site a gradient or an asymmetry that the structure's symmetry forbids. Where it makes a site's atoms differ, the largest is given.", "The remaining notes are on the crystal's structure and ground state.", "r²SCAN puts the magnetic metals Cr, Fe and Co too low in energy beside many of their compounds, so one that has been made can seem unstable, most of all where that element is among its competing phases.", "r²SCAN can give a metal moments that are too large, or that the real one lacks, and can choose the wrong order."], "caution": "Some of these results are doubtful; see the notes after them.", "values": {"sites": {"Fe": {"Vzz_1e21_V_per_m2": -3.15, "asymmetry": 0.0, "Vzz_axis": "along c (towards a neighbouring Fe)"}, "W": {"Vzz_1e21_V_per_m2": 19.2, "asymmetry": 0.0}, "Si": {"Vzz_1e21_V_per_m2": -1.53, "asymmetry": 0.0}}}, "structure": {"cell": {"a": 2.904, "c": 5.847}, "sites": [["Fe", "2g", 0, 0, 0.2719], ["W", "1c", 0.5, 0.5, 0], ["Si", "1d", 0.5, 0.5, 0.5]], "relaxed_in": "r²SCAN", "starting_structure": "a calculated one from the Alexandria database"}, "ground_state": {"method": "r²SCAN", "program": "dft", "energy_above_hull_meV_per_atom": 163, "magnetic_order": "antiferromagnetic"}, "notes_on_the_results": {"notes": ["By Löwdin's projections, Fe's d orbitals hold 6.88 electrons, and dxy + dx²−y² − (dxz + dyz)/2 − dz² is −0.06, with z along the axis of Vzz. These counts move charge from anions to cations, so they compare only between sites with like neighbours, and to about 0.03 electron. A positive imbalance makes Vzz more positive, but uneven p orbitals, which aren't counted, often outweigh it.", "At W and Si, a coarser mesh of k-points may change the gradient by up to a quarter, or by 0.04 × 10²¹ V/m² where it is small."]}, "run_times": {"this_property": ["r²SCAN single point with electric field gradients, 2 runs (8 atoms, spin-polarised): 21 s (1,944 k-points) and 37 s (4,000 k-points) on 16 vCPUs (AMD EPYC).", "r²SCAN single point (8 atoms, 864 k-points, spin-polarised): 28 s on 4 vCPUs (AMD EPYC).", "Together these used 17 vCPU-minutes."]}}